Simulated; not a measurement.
{"formula": "WSi2", "space_group": "I4/mmm", "property": "relaxed structure and ground state", "method": {"name": "vdW-DF3-opt2", "program": "VASP 6.6.1", "in_general": "The crystal is relaxed with density functional theory in VASP, a plane-wave PAW code, using vdW-DF3-opt2, a nonlocal van der Waals functional, with spin. DFT starts from a learned potential's guess (PET-MAD or PET-OMat) where that lies near the starting structure, and from the starting structure too where the guess goes far. A few collinear magnetic orders are tried wherever a moment survives, and the relaxation keeps the starting symmetry unless such an order lowers it. All this is at 0 K, for perfectly ordered crystals, without zero-point energy, spin–orbit coupling or a Hubbard U. VASP gives the energies, forces and stresses, and our own optimiser moves the atoms and the cell, with the stress corrected for the finite cutoff."}, "values": {"volume_Å3_per_atom": 13.58, "density_g_per_cm3": 9.78, "formation_energy_eV_per_atom": -0.324, "band_gap_eV": 0.0, "magnetic_order": "none"}, "structure": {"cell": {"a": 3.221, "c": 7.85}, "sites": [["W", "2a", 0, 0, 0], ["Si", "4e", 0, 0, 0.3349]], "relaxed_in": "vdW-DF3-opt2", "starting_structure": "a measured one from the Crystallography Open Database", "before_relaxation": {"space_group": "I4/mmm", "cell": {"a": 3.214, "c": 7.83}, "sites": [["W", "2a", 0, 0, 0], ["Si", "4e", 0, 0, 0.3347]]}}, "measured": ["Measured at an unlisted temperature: a = 3.214 Å and c = 7.830 Å (Materials Research Society Symposia Proceedings 646 N4.3.1, 2001; COD 1532195). The relaxed volume is 0.7% larger. In the measured cell, the relaxed fractional coordinates put every atom within 0.01 Å of its measured place."], "notes_on_the_results": {"notes": ["Relaxed WSi₂: space group I4/mmm, 3 atoms in the primitive cell, 13.58 Å³ per atom, 9.78 g/cm³", "Neighbours: W has 10 Si (8 at 2.62 and 2 at 2.63 Å) and 4 W at 3.22 Å. Si has 5 Si (1 at 2.59 and 4 at 2.64 Å) and 5 W (4 at 2.62 and 1 at 2.63 Å).", "Formation energy: −0.324 eV per atom, from bcc W (space group Im-3m) and Si (space group Fd-3m).", "Magnetism: no moments. No lower state came from starting with parallel spins.", "Band gap (vdW-DF3-opt2): none, so it is a metal. Its electrons could fill whole bands, but these overlap the next by at least 1.22 eV. The density of states at the Fermi level, averaged over about 0.1 eV, is 0.07 per eV per atom."]}, "run_times": {"this_calculation": ["VASP, vdW-DF3-opt2 single point, 3 runs (3 atoms, light settings): from 11 s (576 k-points) to 22 s (576 k-points, spin-polarised) on 16 vCPUs, summing to 54 s.", "The learned potential PET-OMat, finite-difference Hessian to precondition DFT's relaxation, 2 runs (3 atoms): 13 s each on 4 vCPUs (AMD EPYC).", "VASP, vdW-DF3-opt2 relaxation, 2 runs (3 atoms, 3 steps): 47 s (512 k-points) and 76 s (3,087 k-points) on 16 vCPUs (AMD EPYC).", "VASP, vdW-DF3-opt2 single point with band energies (3 atoms, 1,125 k-points, bands at 284 k-points): 41 s on 16 vCPUs (AMD EPYC).", "Together these used 60 vCPU-minutes."]}}